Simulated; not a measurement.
{"formula": "PtZn2", "space_group": "Pnma", "property": "electric field gradients and quadrupole couplings", "method": {"name": "r²SCAN", "program": "dft", "known_error": "These runs use's own PAW data, which differ from the ground state's."}, "notes": ["The gradients are for atoms at rest. Vzz is the tensor's principal value of largest size. A coupling is the size of eQVzz/h, for the isotope's tabulated quadrupole moment Q (Stone, IAEA, INDC(NDS)-0833, 2021). A site's number counts its element's sites in the structure's order.", "Spin–orbit coupling is left out, which can move the gradients at and beside Pt. In our tests it moved some heavy elements' by next to nothing, and Bi's in Bi₂Se₃ by over half.", "We haven't compared a gradient at Pt with measurement, so the known error doesn't cover it."], "caution": "Some of these results are doubtful; see the notes after them.", "structure": {"cell": {"a": 4.958, "b": 4.257, "c": 8.067}, "sites": [["Pt", "4c", 0.173, 0.25, 0.1463], ["Zn", "4c", 0.1304, 0.25, 0.8159], ["Zn", "4c", 0.1634, 0.25, 0.4761]], "relaxed_in": "r²SCAN", "starting_structure": "a calculated one from the Open Quantum Materials Database"}, "values": {"sites": {"Pt": {"Vzz_1e21_V_per_m2": -8.59, "asymmetry": 0.3, "Vzz_axis": "towards a neighbouring Zn"}, "Zn1": {"Vzz_1e21_V_per_m2": 5.19, "asymmetry": 0.5, "isotope": "67Zn", "quadrupole_coupling_size_MHz": 15.3, "highest_NQR_line_MHz": 4.39}, "Zn2": {"Vzz_1e21_V_per_m2": -3.28, "asymmetry": 0.42, "isotope": "67Zn", "quadrupole_coupling_size_MHz": 9.67, "highest_NQR_line_MHz": 2.81}}}, "ground_state": {"method": "r²SCAN", "program": "dft", "energy_above_hull_meV_per_atom": 13, "magnetic_order": "none"}, "notes_on_the_results": {"notes": ["At Pt, a coarser mesh of k-points changes the gradient by 6%.", "By Löwdin's projections in the DFT code, Pt's d orbitals hold 9.37 electrons, and dxy + dx²−y² − (dxz + dyz)/2 − dz² is +0.01, with z along the axis of Vzz. These counts move charge from anions to cations, so they compare only between sites with like neighbours, and to about 0.03 electron. A positive imbalance makes Vzz more positive, but uneven p orbitals, which aren't counted, often outweigh it.", "The gradient at Pt is what is left of large parts that cancel.", "At Zn1 and Zn2, a coarser mesh of k-points may change the gradient by up to a quarter, or by 0.04 × 10²¹ V/m² where it is small.", "The remaining notes are on the crystal's structure and ground state.", "Another structure of this formula, one from Alexandria in space group Cmcm, lies 13 meV per atom below the crystal."]}, "run_times": {"this_property": ["r²SCAN single point with electric field gradients (12 atoms, 1,144 k-points): 1.8 min on 4 vCPUs (Intel Xeon).", "r²SCAN single point with electric field gradients on a coarser k-mesh as a check (12 atoms, 480 k-points): 56 s on 4 vCPUs (Intel Xeon).", "r²SCAN single point (12 atoms, 480 k-points): 92 s on 4 vCPUs (Intel Xeon).", "Together these used 17 vCPU-minutes."]}}